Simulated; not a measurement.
{"formula": "Ag4AuZn8", "space_group": "Pmm2", "property": "electric field gradients and quadrupole couplings", "method": {"name": "r²SCAN", "program": "dft", "known_error": "These runs use's own PAW data, which differ from the ground state's."}, "notes": ["The gradients are for atoms at rest. Vzz is the tensor's principal value of largest size. A coupling is the size of eQVzz/h, for the isotope's tabulated quadrupole moment Q (Stone, IAEA, INDC(NDS)-0833, 2021). A site's number counts its element's sites in the structure's order.", "Spin–orbit coupling is left out, which can move the gradients at and beside Au. In our tests it moved some heavy elements' by next to nothing, and Bi's in Bi₂Se₃ by over half."], "caution": "The crystal's structure or ground state is in some doubt; see the notes after the results.", "values": {"sites": {"Ag1": {"Vzz_1e21_V_per_m2": -2.48, "asymmetry": 0.75}, "Ag2": {"Vzz_1e21_V_per_m2": 2.22, "asymmetry": 0.36}, "Ag3": {"Vzz_1e21_V_per_m2": null}, "Ag4": {"Vzz_1e21_V_per_m2": 4.83, "asymmetry": 0.43}, "Au": {"Vzz_1e21_V_per_m2": -13.5, "asymmetry": 0.33, "Vzz_axis": "along c (towards a neighbouring Zn)", "isotope": "197Au", "quadrupole_coupling_size_MHz": 179, "highest_NQR_line_MHz": 90.8}, "Zn1": {"Vzz_1e21_V_per_m2": null}, "Zn2": {"Vzz_1e21_V_per_m2": -5.76, "asymmetry": 0.67, "isotope": "67Zn", "quadrupole_coupling_size_MHz": 17.0, "highest_NQR_line_MHz": 4.74}, "Zn3": {"Vzz_1e21_V_per_m2": -3.44, "asymmetry": 0.55, "isotope": "67Zn", "quadrupole_coupling_size_MHz": 10.2, "highest_NQR_line_MHz": 2.89}, "Zn4": {"Vzz_1e21_V_per_m2": -3.74, "asymmetry": 0.04, "isotope": "67Zn", "quadrupole_coupling_size_MHz": 11.0, "highest_NQR_line_MHz": 3.31}, "Zn5": {"Vzz_1e21_V_per_m2": 1.94, "asymmetry": 0.41, "isotope": "67Zn", "quadrupole_coupling_size_MHz": 5.72, "highest_NQR_line_MHz": 1.66}, "Zn6": {"Vzz_1e21_V_per_m2": -3.05, "asymmetry": 0.15, "isotope": "67Zn", "quadrupole_coupling_size_MHz": 9.01, "highest_NQR_line_MHz": 2.69}, "Zn7": {"Vzz_1e21_V_per_m2": -2.65, "asymmetry": 0.46, "isotope": "67Zn", "quadrupole_coupling_size_MHz": 7.81, "highest_NQR_line_MHz": 2.26}, "Zn8": {"Vzz_1e21_V_per_m2": -1.93, "asymmetry": 0.07, "isotope": "67Zn", "quadrupole_coupling_size_MHz": 5.71, "highest_NQR_line_MHz": 1.71}}}, "structure": {"cell": {"a": 2.988, "b": 4.341, "c": 15.594}, "sites": [["Ag", "1a", 0, 0, 0], ["Ag", "1b", 0, 0.5, 0.1367], ["Ag", "1c", 0.5, 0, 0.4128], ["Ag", "1d", 0.5, 0.5, 0.623], ["Au", "1a", 0, 0, 0.7169], ["Zn", "1a", 0, 0, 0.2722], ["Zn", "1a", 0, 0, 0.5558], ["Zn", "1b", 0, 0.5, 0.4582], ["Zn", "1b", 0, 0.5, 0.8165], ["Zn", "1c", 0.5, 0, 0.1398], ["Zn", "1c", 0.5, 0, 0.856], ["Zn", "1d", 0.5, 0.5, -0.0333], ["Zn", "1d", 0.5, 0.5, 0.295]], "relaxed_in": "r²SCAN", "starting_structure": "a calculated one from the Alexandria database"}, "ground_state": {"method": "r²SCAN", "program": "dft", "energy_above_hull_meV_per_atom": 63, "magnetic_order": "none"}, "notes_on_the_results": {"notes": ["In 10²¹ V/m², Vzz comes out as +0.93 (asymmetry 0.43) at Ag3 and +0.48 (asymmetry 0.14) at Zn1. That isn't given as a value, since it changes much with the k-points.", "By Löwdin's projections in the DFT code, Au's d orbitals hold 9.78 electrons, and dxy + dx²−y² − (dxz + dyz)/2 − dz² is +0.04, with z along the axis of Vzz. These counts move charge from anions to cations, so they compare only between sites with like neighbours, and to about 0.03 electron. A positive imbalance makes Vzz more positive, but uneven p orbitals, which aren't counted, often outweigh it.", "The gradient at Au is less sure than the known error says. Those of linear gold(I) were 11 to 38% too small, and those of square-planar gold(III) up to 1.9 mm/s off, most of all where the measured one is near zero.", "At Ag1, Ag2, Ag4, Zn2, Zn3, Zn4, Zn5, Zn6, Zn7 and Zn8, a coarser mesh of k-points may change the gradient by up to a quarter, or by 0.04 × 10²¹ V/m² where it is small.", "The remaining notes are on the crystal's structure and ground state.", "The crystal's relaxation moved far from the starting structure."]}, "run_times": {"this_property": ["r²SCAN single point with electric field gradients (13 atoms, 900 k-points): 3.5 min on 4 vCPUs (Intel Xeon).", "r²SCAN single point with electric field gradients on a coarser k-mesh as a check (13 atoms, 432 k-points): 81 s on 4 vCPUs (Intel Xeon).", "r²SCAN single point (13 atoms, 432 k-points): 24 s on 16 vCPUs (AMD EPYC).", "Together these used 26 vCPU-minutes."]}}